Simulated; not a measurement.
{"formula": "KHfCl14", "space_group": "P1", "property": "refractive index and optical absorption", "method": {"name": "r²SCAN+rVV10 by independent particles, moved to HSE06's gap, without excitons, local fields, phonons or spin–orbit coupling", "program": "dft", "known_error": "We have no test on magnets, and in our tests on 54 other crystals with direct gaps over 1.2 eV, it missed the refractive index measured below the gap by 3% on average."}, "notes": ["The onsets share the error of HSE06's gap. We have no test on such magnets, and in our tests on 44 magnetic insulators of 3d metals HSE06 missed the measured gap by 0.7 eV on average.", "Coordinates of k are in the reciprocal axes of the conventional cell.", "The remaining notes are on the crystal's structure and ground state.", "DFT overbinds the Cl₃⁻ ion. In our test of the free ion, Cl⁻ and Cl₂ bind by 1.07 eV in CCSD(T), but by 1.50 in r²SCAN and 1.29 in HSE06. So a crystal that holds it can seem more stable than it is, by about that difference for each ion. In our tests on three salts of Br₃⁻ and I₃⁻, which are measured from the solid halogens, r²SCAN and HSE06 differed by under 0.1 eV, against 0.6 to 0.7 for those of F₃⁻.", "r²SCAN+rVV10 can choose the wrong magnetic order, or give one to a crystal that really has none."], "caution": "Some of these results are doubtful; see the notes after them.", "values": {"refractive_index_at_long_wavelengths": 2.04, "electronic_permittivity": 4.24, "refractive_index_at_589_nm": 1.93, "refractive_index_at_589_nm_by_polarisation": {"at 60° from a": 1.57, "at 34° from b": 2.01, "at 5° from c": 2.13}, "birefringence_at_long_wavelengths": 0.661, "birefringence_at_589_nm": 0.558, "abbe_number": null, "onset_of_direct_absorption_at_1_per_μm_eV": 1.21, "onset_above_band_gap_eV": 0.01, "onset_of_direct_absorption_at_10_per_μm_eV": 1.29, "direct_absorption_at_589_nm_per_μm": 8.1, "efficiency_of_an_ideal_solar_cell_0.5_μm_thick_by_direct_absorption_percent": 30.6}, "structure": {"cell": {"a": 6.906, "b": 7.599, "c": 10.943, "alpha": 103.46, "beta": 106.79, "gamma": 111.41}, "sites": [["K", "1a", 0, 0, 0], ["Hf", "1a", 0.3498, 0.8123, 0.8291], ["Cl", "1a", 0.1576, 0.8023, 0.2122], ["Cl", "1a", 0.0116, 0.5919, 0.8471], ["Cl", "1a", 0.0111, 0.5193, 0.5786], ["Cl", "1a", 0.0794, 0.5411, 0.4129], ["Cl", "1a", 0.1843, 0.0226, 0.7675], ["Cl", "1a", 0.404, 0.4045, 0.2525], ["Cl", "1a", 0.4138, 0.4707, 0.0818], ["Cl", "1a", 0.4002, 0.3408, 0.5077], ["Cl", "1a", 0.502, 0.5755, 0.869], ["Cl", "1a", 0.4964, 0.1479, 0.5743], ["Cl", "1a", 0.5814, 0.0507, 0.0581], ["Cl", "1a", 0.595, 0.8931, 0.7102], ["Cl", "1a", 0.78, -0.0027, 0.4182], ["Cl", "1a", 0.9013, 0.8646, 0.2842]], "relaxed_in": "r²SCAN+rVV10", "starting_structure": "a calculated one from the Alexandria database"}, "ground_state": {"method": "r²SCAN+rVV10", "program": "dft", "energy_above_hull_meV_per_atom": 107, "magnetic_order": "ferromagnetic", "kind_of_order_is_decided_in_this_method": false}, "notes_on_the_results": {"notes": ["Every transition is moved up by 0.68 eV, which makes the least direct gap 1.21 eV, as in HSE06. That is also its band gap, to within 0.02 eV.", "The transition across r²SCAN+rVV10's least direct gap, at a point near k = (0.03, 0.36, −0.6), is weak: its Kane energy 2|p|²/m is 0.03 eV, as a mean over polarisations. The first transition at that point whose mean Kane energy is 1 eV or more lies 2.39 eV higher. But absorption is strong just above that gap, so the transition across the least direct gap doesn't describe the edge.", "The polarisations' onsets lie close together: their spread, from where one reaches 1 per μm to where all do, is 0.04 eV.", "Up to 8 eV, the mean ε₂, smoothed by 0.1 eV, has 6 peaks, of which the lowest in energy and the most prominent are 2.6 at 1.3 eV, 1.4 at 2.1 eV, 3.0 at 3.7 eV and 3.4 at 4.4 eV.", "Light of 589 nm lies above the direct gap, so the index there is the real part of a complex one, which we haven't tested and which can change fast with the wavelength. The mean index doesn't rise from 656 nm to 486, where it is 2.03 and 1.77, so it has no Abbe number.", "The mean indices, the absorption, its onsets and the efficiency are from n and k averaged over the three principal polarisations, whose permittivities are the eigenvalues of the complex tensor. The electronic permittivity is the mean of those eigenvalues in the static limit, and so needn't be the mean index squared. At 589 nm the three polarisations have indices of 1.58, 2.03 and 2.19, and coefficients 4πk/λ of 1.4, 1.6 and 21 per μm. The principal polarisations aren't all linear here, so their indices differ from those of linear ones, which give the birefringence. Where the polarisations differ much, a real film or powder can be far from their mean, depending on its grains' size and orientation.", "Sunlight (AM1.5G) offers 40.1 mA/cm² above the band gap of 1.20 eV, of which a film 500 nm thick on a mirror, with no reflection at its front, absorbs 36.9. With only the radiative loss of a perfect absorber with that gap, a film's efficiency would be 30.6%. That is as uncertain as the absorption near the edge.", "The shift exceeds the gap that it corrects, so the strength of the absorption near the edge is uncertain. Where that absorption is strong, the index is uncertain too, even at long wavelengths. In a magnet one shift for all transitions is crude, and those within an ion's own shell, which colour many such crystals, are missing. Local fields would lower the index and the absorption most for light polarised perpendicular to its chains.", "The remaining notes are on the crystal's structure and ground state.", "The crystal's relaxation moved far from the starting structure.", "Started from a learned potential's guess instead, DFT relaxes the crystal into another form, with space group P1 and 28.12 Å³ per atom, which is 30 meV per atom lower, and which the energy above the hull doesn't count.", "The magnetic order is undecided, since the lowest states are too close to rank with confidence.", "Where a spin is spread over several atoms, as here, the gap in r²SCAN+rVV10 was typically about half of HSE06's in our tests."]}, "run_times": {"this_property": ["HSE06 single point with band energies (16 atoms, 18 k-points, bands at 11 k-points, spin-polarised): 2.9 min on 16 vCPUs (Intel Xeon).", "r²SCAN+rVV10 single point with independent-particle optics (16 atoms, 100 k-points, 50-point k-mesh for the optics, 156 bands, k·p interpolation between the k-points, spin-polarised): 3.0 min on 16 vCPUs (Intel Xeon).", "r²SCAN+rVV10 single point with independent-particle optics (16 atoms, 100 k-points, 1 k-point for the optics, 31 empty bands, spin-polarised): 3.7 min on 16 vCPUs (Intel Xeon).", "Together these used 2.6 vCPU-hours."]}}